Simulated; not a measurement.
{"formula": "Rh4Ir2Pt3", "space_group": "C2/m", "property": "plasma frequency and Fermi velocity", "method": {"name": "r²SCAN", "program": "The DFT code and BoltzTraP2 26.3.1", "known_error": "In our tests on 28 metals, its plasma frequencies missed the measured ones by 13% in the median and were mostly too high, most of all in the magnets Fe and FeSn, at 1.7 and 2.6 times the measured."}, "notes": ["The sums over the Fermi surface are at 300 K, without spin–orbit coupling. The plasma frequency is Drude's, unscreened. All electrons are taken to have one mean free path λ, which isn't calculated. Correlations that make electrons heavier are left out."], "caution": "Some of these results are doubtful; see the notes after them.", "values": {"plasma_frequency_eV": 6.69, "rms_fermi_velocity_1e5_m_per_s": 4.29, "resistivity_times_mean_free_path_1e-16_ohm_m2": 5.12, "lowest_plasma_frequency_eV": 6.22, "highest_plasma_frequency_eV": 7.12, "resistivity_times_mean_free_path_along_best_axis_1e-16_ohm_m2": 4.47, "resistivity_times_mean_free_path_along_worst_axis_1e-16_ohm_m2": 5.71}, "structure": {"cell": {"a": 11.588, "b": 3.849, "c": 6.106, "beta": 108.57}, "sites": [["Rh", "4i", 0.2217, 0, 0.3298], ["Rh", "4i", 0.4428, 0, 0.6713], ["Ir", "4i", 0.3304, 0, 0.0014], ["Pt", "2a", 0, 0, 0], ["Pt", "4i", 0.1125, 0, 0.6641]], "relaxed_in": "r²SCAN", "starting_structure": "a calculated one from the Alexandria database"}, "ground_state": {"method": "r²SCAN", "program": "dft", "energy_above_hull_meV_per_atom": 44, "magnetic_order": "none"}, "notes_on_the_results": {"notes": ["The plasma frequency is 7.12 eV along b, 6.70 at 25° from [101] and 6.22 at 10° from [10−1], with a root mean square of 6.69. On their own k-mesh, these sums have 1.34 states per eV and atom at the Fermi level.", "The resistivity times λ is 4.47 × 10⁻¹⁶ Ω m² along b, 5.35 at 15° from [101] and 5.71 at 21° from [10−1], with a harmonic mean of 5.12.", "These figures aren't quite converged: between the two densest k-meshes that were used, the lowest, the middle and the highest plasma frequency differ by 0.20, 0.27 and 0.36 eV, and their root mean square by 4%.", "A check of the slopes at some points suggests that the interpolation makes the plasma frequency about 6% too low."]}, "run_times": {"this_property": ["r²SCAN single point with band energies, 22 runs (9 atoms, 360 k-points): from 10 s (bands at 320 k-points) to 28 s (bands at 1,043 k-points) on 16 vCPUs, summing to 7.2 min.", "BoltzTraP2, band interpolation and Boltzmann transport, 3 runs (9 atoms, 10 bands): from 4 s (164 irreducible k-points) to 14 s (1,171 irreducible k-points) on 4 vCPUs (AMD EPYC), summing to 25 s.", "BoltzTraP2, band interpolation and Boltzmann transport, 2 runs (9 atoms, 10 bands): 41 s (3,350 irreducible k-points) and 6.0 min (10,432 irreducible k-points) on 32 vCPUs (AMD EPYC).", "Together these used 5.5 vCPU-hours."]}}